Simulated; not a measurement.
{"step": "SiHCl3* → SiCl3* + H*", "covered_by": "Si*, 18 in the cell, or 11.8 a nm²", "face": "TaSi₂(10-12)", "about": "Part of a network of reactions for the thermal atomic layer deposition of TaSi2 on itself. The slab was cut from the crystal at rev-vdW-DF2's lattice (a = 4.800, c = 6.586 Å), and is 7.6 Å thick, with its lowest 52% of atoms held and Si outermost. In rev-vdW-DF2 it had the lowest surface energy of 24 endings of 6 low-index faces that aren't polar, each in its smallest cell, at chemical potentials midway between those of the film's equilibria with its two neighbouring solids. In rev-vdW-DF2's tests of this slab with Cl, CO and an adatom, a finer k-mesh than the energies' moved an energy of adsorption by up to 0.009 eV (0.6%), a wider cell (where the site was the same) by 0.01 eV (0.7%), and more held layers by 0.06 eV (3.8%), where the percentages are of those energies' mean size.", "method": "Plane-wave PAW DFT in our DFT code. rev-vdW-DF2 made the structures and vibrations, from starts that learned potentials proposed, and r²SCAN+rVV10, optB88-vdW and RPBE are single points on those structures. optB88-vdW is close kin to rev-vdW-DF2, so their agreement shows little. RPBE has no dispersion, so it binds large fragments too weakly, to the slab and to each other. A star marks what is adsorbed. Energies are electronic, with no zero-point energy unless they say so. PET-MAD ran with D3 dispersion. The slab is Ta27Si60, with its lowest 45 atoms held, in a cell of 1.53 nm² by 27.5 Å, with a dipole correction. Its k-mesh is 2×2 shifted for structures and 3×3 shifted for energies, which are extrapolated from a Gaussian smearing of 0.2 eV. Each energy had a search for lower electronic states. rev-vdW-DF2's also tested for a magnet, and the other methods have spin only where it found one. In a bond or a structure the slab's atoms are marked (s) and the layer's (l), and z is from the slab's highest atom under the layer alone. Atoms count as bonded within 1.22 times the sum of their covalent radii plus 0.1 Å, and hollows of different stacking aren't told apart. Wavenumbers are with the slab held still, so by the reduced mass the stretch of a bond to one of its atoms is too low, by up to about half where that atom is much the lighter. The layer is held still too, so the stretch of a heavy atom's bond to one of its light atoms can be several times too low. The layer serves as the surface. Its atoms stay near their places in the lowest arrangement found in which all touch the slab, and none of the slab's moves by over about 1.8 Å. Each energy is taken against that layer alone. Whatever the equation names is added to the whole layer. Whether such a layer would form, or last at a process's temperature, isn't tested here. Each reactant and product is at its lowest found, in a cell of its own with the whole layer. But SiHCl3* was sought by landing the free molecule, so a lower form may lie behind a barrier. A path may pass through such a form, and the values still count from the given one.", "the_layer_alone_in_rev-vdW-DF2": {"copies_by_their_bonds": {"Si to 1 Si and 1 Ta": 5, "Si to 3 Si and 1 Ta": 4, "Si to 2 Si and 2 Ta": 4, "Si to 1 Si": 2, "Si to 4 Si and 2 Ta": 1, "Si to 1 Si and 2 Ta": 1, "no bond to the slab": 1}, "contacts_of_bonding_length_between_copies": {"Si–Si": 20}, "it_rebuilds_the_face": "It moves atoms of the slab by up to about 1.6 Å."}, "search": "The learned potential PET-MAD began 18 scans and 40 guesses with the bonds half made, and refined the lowest. DFT tried 3 of its lowest paths, and a lower one may exist. Moves between sites are taken to be faster than the step.", "known_errors": ["Against 15 barriers of small molecules on Ru, Rh, Ir and NiAl, derived from measurements (three are those of functionals that match molecular beams, one of them RPBE), the mean absolute error was 0.41 eV (46% of the mean size) in rev-vdW-DF2, 0.50 (55%) in r²SCAN+rVV10, 0.35 (39%) in optB88-vdW and 0.16 (18%) in RPBE. On average rev-vdW-DF2 put the 7 from the gas 0.56 eV (77%) too low, the 5 splittings on the surface 0.29 eV (31%) too low and the 3 recombinations 0.28 eV (22%) too high. In rev-vdW-DF2, 29 differences between them of over 0.2 eV (0.87 on average) were 58% off, and 86% had the right sign. So rev-vdW-DF2 missed our pass mark (0.2 eV and 25%, with differences under 50% off and 85% right in sign). RPBE met it. Trends between faces are barely tested. No measured case had a halogen, a precursor or a large ligand, or was on Mo or a silicide.", "That check is of clean faces. Among spectators only two values were checked, water's binding among O on Ru and CO's barrier to burning among O on Rh (with 0.44 of a layer, against the measured 0.5), and the mean absolute error was 0.18 eV (20% of the mean size) in rev-vdW-DF2, 0.33 (37%) in r²SCAN+rVV10, 0.18 (21%) in optB88-vdW and 0.27 (30%) in RPBE. These are too few for a pass.", "A lower arrangement may exist. A fragment that is no step's reactant has seldom had such a start.", "Of 161 random states and tops on covered faces, a search twice as long from another seed found one lower by over 0.1 eV for 29 (18%), by 1.12 eV at most, and only a higher one for 25. It found one for 1 of the 2 that had none.", "In 14 random cases with no spin in the narrower cells, VASP's r²SCAN+rVV10 gave the saddles' heights over their two ends within 0.008 eV of this program's on average (1.0% of their mean size), and 0.04 eV at worst."], "outcome": "The top is a saddle that was converged on DFT's forces, with a negative curvature along its mode. DFT relaxations from its two sides gave the structures before and after it. Those could stop at 0.05 eV/Å, so either may be a shelf and no true minimum.", "top_above_the_reactants_eV": {"covered": {"rev-vdW-DF2": 0.7, "r²SCAN+rVV10": 0.74, "optB88-vdW": 0.8, "RPBE": 0.56, "range": "0.24 eV, 34% of their mean size (0.10 eV without RPBE)"}}, "top_above_the_free_molecule_eV": {"covered": {"rev-vdW-DF2": 0.21, "r²SCAN+rVV10": 0.25, "optB88-vdW": 0.2, "RPBE": 0.86, "range": "0.66 eV, 174% of their mean size (0.05 eV without RPBE)", "signs": "agree"}}, "rates": {"about": "By transition-state theory, at kT/h over the highest in free energy of the top and the two sides, with no tunnelling, diffusion or count of equivalent paths. Where two fragments meet, a constant is per site, and is to be multiplied by both coverages. The adsorbate's atoms vibrate harmonically on a rigid slab, with imaginary modes and those under 50 cm⁻¹ raised to that, which understates the entropy of what is loosely bound. They leave out the layer's own vibrations and the entropy of its arrangements. The products apart have no energy here, so no rise to them is counted.", "°C": [200, 300, 400], "forward": {"rev-vdW-DF2_zero_point_change_to_the_top_eV": -0.07, "rev-vdW-DF2_prefactor_over_the_top_at_300_°C_per_s": "5.8e+11", "log10_rate_constant_per_s": {"rev-vdW-DF2": [5.0, 6.2, 7.0], "r²SCAN+rVV10": [4.6, 5.8, 6.7], "optB88-vdW": [4.0, 5.3, 6.3], "RPBE": [6.6, 7.5, 8.1], "range": [2.6, 2.2, 1.8], "range_without_RPBE": [1.0, 0.9, 0.7]}}, "from_the_gas": {"about": "Of an ideal gas that is trapped at every collision, and then either leaves or takes this step, on 15 sites a nm².", "collisions_per_site_and_s_at_10_Pa": [6900.0, 6300.0, 5800.0], "log10_chance_per_collision": {"rev-vdW-DF2": [-6.2, -5.7, -5.4], "r²SCAN+rVV10": [-6.6, -6.1, -5.6], "optB88-vdW": [-6.0, -5.6, -5.2], "RPBE": [-13.1, -11.4, -10.2], "range": [7.1, 5.8, 5.0], "range_without_RPBE": [0.6, 0.5, 0.4]}}}, "in_rev-vdW-DF2": {"apart": {"SiHCl3*": "no bond to the slab", "H*": "H to 1 Si"}, "along_the_path": {"before": {"eV_against_the_top_on_the_structures_mesh": -0.62, "parting_Si2–H3_Å": 1.48, "bonded": "no bond to the slab"}, "top": {"eV_against_the_top_on_the_structures_mesh": 0.0, "parting_Si2–H3_Å": 1.63, "bonded": "Si to 1 Si; H to 1 Si"}, "after": {"eV_against_the_top_on_the_structures_mesh": -1.38, "parting_Si2–H3_Å": 3.8, "bonded": "Si to 1 Si; H to 1 Si"}}, "at_the_top": {"bonds_to_the_slab_Å": {"Si2–Si(l)": [2.53], "H3–Si(l)": [1.89]}, "own_bonds_Å": {"Cl1–Si2": 2.12, "Si2–H3": 1.63, "Si2–Cl4": 2.08, "Si2–Cl5": 2.1}, "bader_charge_e": -0.37, "bader_charges_e": {"Cl1": -0.71, "Si2": 2.31, "H3": -0.51, "Cl4": -0.73, "Cl5": -0.72}, "work_function_eV": {"the_layer_alone": 4.92, "with_it": 5.54}, "wavenumbers_cm-1": "50i 6 35 46 77 111 166 179 241 405 461 514 536 897 1243", "structure_Å": "Cl1 0.00 0.00 4.63; Si2 -0.92 -1.54 3.50; H3 -1.12 -2.46 2.17; Cl4 -2.89 -1.62 4.16; Cl5 0.17 -3.16 4.31; Si(l) -1.09 0.06 1.56; Si(l) -2.19 -3.45 0.97"}}, "notes": ["On the clean face's lowest proposed path DFT found no saddle, as it only falls towards the products, so there is no top to compare.", "SiHCl3* is taken as it lands from the gas, with no full bond from its Si to the slab. A form with one may be much lower, and may be the one in which it lands on another face.", "In RPBE the reactant lies above the free molecule at this structure, so barriers and rates from that state mean little there."], "run_times": ["a search for a fragment's layers with the learned potential PET-MAD (120 atoms): 3,167 s on 16 vCPUs (AMD EPYC).", "anneals by molecular dynamics, and relaxations with a learned potential, and not DFT (105 atoms): 94 s on one shared H100.", "relaxations with a learned potential, and not DFT (105 atoms): 2 s on one shared H100.", "rev-vdW-DF2 relaxation of a slab in our DFT code, 4 runs (105 atoms): 73 to 184 s each on 16 vCPUs (AMD EPYC).", "rev-vdW-DF2 single point on a slab in our DFT code, with a search for lower electronic states, 4 runs (105 to 110 atoms): 32 to 478 s each on 16 vCPUs (AMD EPYC).", "a search for a fragment's poses with the learned potential PET-MAD (110 atoms): 705 s on 16 vCPUs (AMD EPYC).", "a search for a step's saddles with the learned potential PET-MAD (110 atoms): 2,006 s on 16 vCPUs (Intel Xeon).", "rev-vdW-DF2 search for a saddle and its ends in our DFT code, with the learned potential PET-MAD choosing the steps (110 atoms): 2,756 s on 16 vCPUs (Intel Xeon).", "r²SCAN+rVV10 single point on a slab in our DFT code, with a search for lower electronic states, 2 runs (105 to 110 atoms): 202 to 628 s each on 16 vCPUs (AMD EPYC, Intel Xeon).", "optB88-vdW single point on a slab in our DFT code, with a search for lower electronic states, 2 runs (105 to 110 atoms): 74 to 172 s each on 16 vCPUs (AMD EPYC, Intel Xeon).", "RPBE single point on a slab in our DFT code, with a search for lower electronic states, 2 runs (105 to 110 atoms): 79 to 89 s each on 16 vCPUs (AMD EPYC, Intel Xeon).", "rev-vdW-DF2 force constants of an adsorbate by finite differences in our DFT code (110 atoms): 1,353 s on 16 vCPUs (Intel Xeon)."]}